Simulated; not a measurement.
{"formula": "C13H15NO3", "space_group": "P-1", "property": "band gap under pressure", "method": {"name": "r²SCAN+rVV10, from cells of slightly less and more volume with the shape and atoms relaxed, at 0 K", "program": "dft", "known_error": "In our tests of r²SCAN on nine mostly stiff crystals without moments, the gap's dE/d ln V was on average 1.0 eV from the measured one and its dE/dP 7 meV per GPa, though a soft crystal's error per GPa can be many times that."}, "notes": ["Its molecules, chains or layers are only weakly bound to one another, so the modulus, and any slope per GPa, is rough.", "The remaining notes are on the crystal's structure and ground state.", "In a crystal of molecules, the gap in r²SCAN+rVV10 was typically 35 to 45% narrower than by G₀W₀ in our tests."], "caution": "Some of these results are doubtful; see the notes after them.", "structure": {"cell": {"a": 5.048, "b": 10.274, "c": 11.39, "alpha": 106.71, "beta": 102.07, "gamma": 93.82}, "sites": [["C", "2i", 0.0159, 0.23, 0.1593], ["C", "2i", 0.0221, 0.3549, 0.2742], ["C", "2i", 0.0432, 0.4921, 0.2524], ["C", "2i", 0.161, 0.4905, 0.856], ["C", "2i", 0.1719, 0.8753, 0.8331], ["C", "2i", 0.19, 0.1681, 0.5229], ["C", "2i", 0.2346, 0.5939, 0.3297], ["C", "2i", 0.227, 0.6791, 0.674], ["C", "2i", 0.3059, 0.8291, 0.7379], ["C", "2i", 0.3499, 0.0478, 0.3484], ["C", "2i", 0.4359, 0.0563, 0.8333], ["C", "2i", 0.4429, 0.7983, 0.1269], ["C", "2i", 0.4747, 0.943, 0.736], ["H", "2i", -0.0223, 0.1295, 0.4737], ["H", "2i", 0.134, 0.558, 0.9451], ["H", "2i", 0.1368, 0.3852, 0.8586], ["H", "2i", 0.2063, 0.3519, 0.3438], ["H", "2i", 0.1759, 0.651, 0.5712], ["H", "2i", 0.1948, 0.0799, 0.9645], ["H", "2i", 0.2082, 0.2738, 0.5821], ["H", "2i", 0.2457, 0.6963, 0.3208], ["H", "2i", 0.2205, 0.7893, 0.1097], ["H", "2i", 0.2645, 0.1031, 0.5795], ["H", "2i", 0.3824, 0.578, 0.4067], ["H", "2i", 0.3716, 0.5177, 0.8516], ["H", "2i", 0.3934, 0.6226, 0.7016], ["H", "2i", 0.4988, 0.2593, 0.958], ["H", "2i", 0.512, 0.7526, 0.2015], ["O", "2i", 0.1588, 0.2273, 0.083], ["O", "2i", 0.2157, 0.9432, 0.345], ["O", "2i", 0.355, 0.1703, 0.4344], ["N", "2i", 0.2549, 0.0136, 0.8908]], "relaxed_in": "r²SCAN+rVV10", "starting_structure": "a measured one from the Crystallography Open Database"}, "values": {"gap_slope_with_pressure_meV_per_GPa": -78.6, "gap_slope_with_log_volume_eV": 0.92, "least_direct_gap_slope_with_log_volume_eV": 0.92, "hydrostatic_bulk_modulus_GPa": 11.8}, "ground_state": {"method": "r²SCAN+rVV10", "program": "dft", "energy_above_hull_meV_per_atom": 177, "band_gap_eV": 3.43, "magnetic_order": "none"}, "notes_on_the_results": {"notes": ["With 2% less and more volume (steps of 0.02 in ln V), and the shape and atoms relaxed, the pressure changes by +0.26 and −0.21 GPa, which is a bulk modulus of 11.8 GPa. Each 1% of volume changes a by 0.23%, b by 0.17% and c by 0.58%, and the angles too.", "The r²SCAN+rVV10 gap changes by −18 meV when squeezed and by +19 meV when stretched, so dE/d ln V is 0.92 eV and dE/dP is −78.6 meV per GPa.", "The gap stays direct, so the least direct gap has nearly the same slope.", "A slope of under 1 eV in the volume is within the method's error, so even its sign is unsure.", "The remaining notes are on the crystal's structure and ground state.", "Its volume ends 9% smaller than in the measured structure from which it began. The calculation leaves out thermal and zero-point expansion."]}, "run_times": {"this_property": ["r²SCAN+rVV10 relaxation in a fixed cell, 11 runs (64 atoms, 84 k-points): from 43 s (6 steps) to 3.1 min (12 steps) on 16 vCPUs, summing to 20 min.", "r²SCAN+rVV10 single point with band energies, 3 runs (64 atoms, bands at 48 k-points): from 22 s (20 k-points) to 23 s (16 k-points) on 16 vCPUs (Intel Xeon), summing to 68 s.", "Together these used 5.5 vCPU-hours."]}}